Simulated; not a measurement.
{"formula": "Cu2MnO4", "space_group": "I4_1/amd", "property": "refractive index and optical absorption", "method": {"name": "r²SCAN+U by independent particles, moved to HSE06's gap, without excitons, local fields, phonons or spin–orbit coupling", "program": "dft", "known_error": "We have no test on magnets, and in our tests on 54 other crystals with direct gaps over 1.2 eV, it missed the refractive index measured below the gap by 3% on average."}, "notes": ["HSE06 can hold up moments and open a false gap in a compound that is really a metal, as many with one d electron or a mixed valence are.", "The onsets share the error of HSE06's gap. In our tests on 44 magnetic insulators of 3d metals, HSE06 missed the measured gap, mostly an edge of absorption, by 0.7 eV on average, and was usually too wide.", "Coordinates of k are in the reciprocal axes of the conventional cell.", "The remaining notes are on the crystal's structure and ground state.", "r²SCAN binds monovalent Cu in oxides too weakly against divalent Cu and the metal, by about 0.1 eV for each Cu atom in our test against measurement. So it makes Cu₂O unstable against CuO and Cu, though the real one is stable.", "In our tests on oxides of divalent Mn or Ni, the gap in r²SCAN with a U was mostly too narrow, by up to 1.8 eV.", "r²SCAN+U can choose the wrong magnetic order, or give one to a crystal that really has none."], "caution": "Some of these results are doubtful; see the notes after them.", "structure": {"origin_choice": 2, "cell": {"a": 5.472, "c": 10.661}, "sites": [["Cu", "8c", 0, 0, 0], ["Mn", "4b", 0, 0.25, 0.375], ["O", "16h", 0, 0.0251, 0.7459]], "relaxed_in": "r²SCAN+U (U = 1.7 eV on Mn)", "starting_structure": "a calculated one from the Alexandria database"}, "values": {"refractive_index_at_long_wavelengths": 2.91, "electronic_permittivity": 8.45, "refractive_index_at_589_nm": 4.63, "refractive_index_at_589_nm_by_polarisation": {"across c": 5.37, "along c": 2.61}, "birefringence_at_long_wavelengths": 0.992, "birefringence_at_589_nm": 2.758, "abbe_number": null, "onset_of_direct_absorption_at_1_per_μm_eV": 1.51, "onset_above_band_gap_eV": 0.13, "onset_of_direct_absorption_at_10_per_μm_eV": 1.97, "direct_absorption_at_589_nm_per_μm": 39, "efficiency_of_an_ideal_solar_cell_0.5_μm_thick_by_direct_absorption_percent": 27.6}, "ground_state": {"method": "r²SCAN+U", "program": "dft", "energy_above_hull_meV_per_atom": 165, "magnetic_order": "antiferromagnetic"}, "notes_on_the_results": {"notes": ["Every transition is moved up by 1.12 eV, which makes the least direct gap 1.50 eV, as in HSE06. The band gap in HSE06 is 1.39 eV, and without phonons nothing is absorbed between the two.", "The transition across r²SCAN+U's least direct gap, at the zone-boundary point k = (0.5, 0.5, 0.5), is weak: its Kane energy 2|p|²/m is 0.02 eV, as a mean over polarisations (0.00 across c and 0.07 along c). That is summed over the 2 transitions within about 0.03 eV of the lowest. The first transition at that point whose mean Kane energy is 1 eV or more lies 2.86 eV higher.", "Some polarisation reaches 1 per μm at 1.50 eV, and at 1.65 eV all of them do, a spread of 0.15 eV. By axis, it is first reached at 1.65 eV across c and 1.50 eV along c.", "Up to 8 eV, the mean ε₂, smoothed by 0.1 eV, has peaks of 16 at 2.3 eV, 6.4 at 4.8 eV, 3.0 at 6.0 eV and 3.2 at 7.2 eV.", "Light of 589 nm lies above the direct gap, so the index there is the real part of a complex one, which we haven't tested and which can change fast with the wavelength. The mean index doesn't rise from 656 nm to 486, where it is 4.05 and 2.47, so it has no Abbe number.", "Sunlight (AM1.5G) offers 33.4 mA/cm² above the band gap of 1.39 eV, of which a film 500 nm thick on a mirror, with no reflection at its front, absorbs 27.6 by direct transitions. With only the radiative loss of a perfect absorber with that gap, a film's efficiency would be 27.6%. That is as uncertain as the absorption near the edge.", "The shift exceeds the gap that it corrects, so the strength of the absorption near the edge is uncertain. Where that absorption is strong, the index is uncertain too, even at long wavelengths. In a magnet one shift for all transitions is crude, and those within an ion's own shell, which colour many such crystals, are missing."]}, "run_times": {"this_property": ["HSE06 single point with band energies (14 atoms, 75 k-points, bands at 4 k-points, spin-polarised): 62 s on 16 vCPUs (AMD EPYC).", "r²SCAN+U single point with independent-particle optics (14 atoms, 245 k-points, 125 bands, k·p interpolation between the k-points, spin-polarised): 2.2 min on 4 vCPUs (AMD EPYC).", "r²SCAN+U single point with independent-particle optics (14 atoms, 245 k-points, 1 k-point for the optics, 27 empty bands, spin-polarised): 92 s on 4 vCPUs (AMD EPYC).", "Together these used 31 vCPU-minutes."]}}